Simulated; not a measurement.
{"formula": "CeDyS3", "space_group": "P2_1/m", "property": "a calculation that gave no result", "of": {"calculation": "relaxation and ground state"}, "method": {"name": "r²SCAN", "program": "dft"}, "structure": {"cell": {"a": 11.124, "b": 4.01, "c": 21.753, "beta": 101.68}, "sites": [["Ce", "2e", 0.0918, 0.25, 0.3638], ["Ce", "2e", 0.2016, 0.25, 0.0373], ["Ce", "2e", 0.3087, 0.25, 0.2334], ["Ce", "2e", 0.6968, 0.25, 0.2667], ["Dy", "2e", 0.0299, 0.25, 0.8512], ["Dy", "2e", 0.1787, 0.25, 0.5465], ["Dy", "2e", 0.4466, 0.25, 0.9164], ["Dy", "2e", 0.5225, 0.25, 0.5874], ["S", "2e", 0.0385, 0.25, 0.229], ["S", "2e", 0.1244, 0.25, 0.6634], ["S", "2e", 0.254, 0.25, 0.8225], ["S", "2e", 0.3628, 0.25, 0.4641], ["S", "2e", 0.4529, 0.25, 0.1343], ["S", "2e", 0.4943, 0.25, 0.7195], ["S", "2e", 0.6449, 0.25, 0.0145], ["S", "2e", 0.6581, 0.25, 0.4013], ["S", "2e", 0.7476, 0.25, 0.6735], ["S", "2e", 0.7942, 0.25, 0.8648], ["S", "2e", 0.9152, 0.25, 0.5368], ["S", "2e", 0.9419, 0.25, 0.0551]], "relaxed_in": null, "starting_structure": "a calculated one from the Open Quantum Materials Database"}, "notes_on_the_results": {"notes": ["It was stopped before it finished."]}, "run_times": {"relaxation_and_ground_state": ["The learned potential PET-OMat, first guess at the structure, which DFT may not use (40 atoms): 11 s on 4 vCPUs (AMD EPYC).", "r²SCAN single point, 46 runs (spin-polarised): from 3.9 min (40 atoms, 12 k-points) to 1.7 h (40 atoms, 60 k-points, light settings) on 16 vCPUs (AMD EPYC), summing to 37 h.", "r²SCAN single point, 8 runs (spin-polarised): from 21 min (40 atoms, 64 k-points, light settings) to 62 min (80 atoms, 30 k-points, light settings) on 32 vCPUs, summing to 6.1 h.", "r²SCAN relaxation, with its SCF unconverged, 2 runs (40 atoms, spin-polarised): 9.7 min (48 k-points) and 19 min (108 k-points) on 16 vCPUs (AMD EPYC).", "r²SCAN relaxation (40 atoms, 48 k-points, spin-polarised, 7 steps): 65 min on 32 vCPUs (AMD EPYC).", "r²SCAN single point, 6 runs (light settings): from 21 s (40 atoms, 60 k-points) to 6.0 min (80 atoms, 32 k-points, spin-polarised) on 16 vCPUs (AMD EPYC), summing to 23 min.", "r²SCAN single point, with its SCF unconverged, 13 runs (spin-polarised): from 14 min (40 atoms, 108 k-points) to 48 min (80 atoms, 30 k-points, light settings) on 16 vCPUs (AMD EPYC), summing to 5.2 h.", "Together these used 913 vCPU-hours."]}}